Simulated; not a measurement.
{"formula": "GdZnAl", "space_group": "P6_3/mmc", "property": "optical response and colour of a metal", "method": {"name": "r²SCAN", "program": "dft", "known_error": "In our tests on 21 metals, its reflectance near 633 nm missed the measured one by 4 percentage points in the median, but by 19 to 28 in copper, TiN and AuAl₂, and in an earlier test by 38 in VN."}, "notes": ["The spectrum is that of independent particles, without local fields or spin–orbit coupling. The free electrons' damping isn't calculated, but taken as 0.1 eV. The transitions between bands are smeared by 0.1 eV, and their lifetimes, which would smooth peaks and dips, are left out.", "A reflectance is a flat surface's at normal incidence, and the colour is that of its mirror reflection in daylight. They and ε are means over polarisations. The film is free-standing and has that mean ε, and the sunlight is AM1.5G. The sphere is far smaller than the wavelength, and a value for a range is a mean over photon energy. The dip is the lowest clear local minimum from 390 to 750 nm, and its place is only rough.", "These are the figures of the magnetic order that is given, and can change much with that order. The plasma energy and colour can be far off if the moments are false. r²SCAN misplaces the f levels of Gd, so the transitions from or to them are unreliable.", "The lowest plasmon is taken as the first energy at which ε₁ rises through zero with an ε₂ under 2, or under 5 if that zero is sharp. The strongest peak of energy loss can lie far higher. Over 8 eV ε₁ often grazes zero, so the plasmon can be many eV wide, and another zero could have counted. Its energy hasn't been tested against measurement.", "The remaining notes are on the crystal's structure and ground state.", "A real form can lie above another if it is made at high pressure or temperature. DFT can also misrank two forms, as r²SCAN puts rutile above anatase, and hcp Co above bcc.", "r²SCAN can choose the wrong magnetic order in a metal."], "values": {"unscreened_plasma_energy_of_free_electrons_eV": 4.55, "least_unscreened_plasma_energy_over_polarisations_eV": 3.67, "polarisation_of_plasmon_and_onset": "along c", "lowest_plasmon_eV": 13.86, "interband_onset_eV": null, "reflectance_percent": {"450 nm": 41, "550 nm": 48, "633 nm": 50, "650 nm": 50}, "permittivity_at_633_nm": {"ε1": 0.12, "ε2": 16}, "dip_in_reflectance": {"wavelength_nm": 440, "reflectance_percent": 40}, "interband_ε2": {"0.5 eV": 9.5, "0.75 eV": 15, "1 eV": 22, "1.25 eV": 23, "1.5 eV": 21, "2 eV": 15, "3 eV": 13, "5 eV": 8.7}, "colour_CIELAB": {"L*": 75, "a*": -1, "b*": 6, "C*": 6}, "sunlight_absorbed_by_an_opaque_piece_percent": 47, "daylight_through_a_10_nm_film_percent": 31, "width_of_hyperbolic_range_eV": 0.0, "absorption_of_a_small_sphere_in_water_um2_per_um3": {"400 to 700 nm": 17, "700 to 1350 nm": 6.1}, "mean_interband_ε2_from_800_to_2500_nm": 19}, "structure": {"cell": {"a": 4.494, "c": 7.209}, "sites": [["Gd", "2a", 0, 0, 0], ["Zn", "2c", "1/3", "2/3", 0.25], ["Al", "2d", "1/3", "2/3", 0.75]], "relaxed_in": "r²SCAN", "starting_structure": "a calculated one from the Materials Project"}, "ground_state": {"method": "r²SCAN", "program": "dft", "energy_above_hull_meV_per_atom": 15, "magnetic_order": "ferromagnetic"}, "notes_on_the_results": {"notes": ["The free electrons' plasma energy is 4.55 eV (3.7 across c and 5.9 along c). The plasmon is given for light polarised along c, where the crystal conducts best. That polarisation's ε₁ first rises through zero at 2.78 eV, but with an ε₂ of 10 that is too damped to count as a plasmon. The lowest zero that is sharp, or has little loss, is the plasmon at 13.86 eV.", "Up to 8 eV, the mean ε₂ of the transitions between bands has local peaks of 24 at 1.2 eV and 15 at 4.2 eV. For light polarised along c, the ε₂ of the transitions between bands is already over 1 at 0.3 eV, the lowest energy that is looked at, so no onset is given. A clear window, in which it stays under 1 just above the plasmon, is looked for only where the plasmon lies under 5 eV.", "At 633 nm, by axis, ε is 1.2 + 16i across c and −2.1 + 15i along c. Depending on the polarisation, it reflects 49% across c and 52% along c, a contrast of 3 points.", "The absorption of a small sphere of it in water has no strong, clear peak between 0.5 and 5 eV, but rises to 67 μm² per μm³ by 5 eV. The sphere's plasmon needs ε₁ near −3.5 and a small ε₂.", "From 0.65 eV to 2.77 eV, ε₁ is negative for one polarisation and positive for another, and that is the widest of several such stretches. But to count as hyperbolic it has to be larger in size than ε₂ in both, and no such range is 0.05 eV wide. Within that stretch it comes nearest at 0.89 eV, where ε is 14 + 23i across c and −25 + 19i along c.", "The remaining notes are on the crystal's structure and ground state.", "The crystal lies 15 meV per atom above another structure of this formula, one built by analogy with a form of SmZnAl, in space group C2/m."]}, "run_times": {"this_property": ["r²SCAN single point with independent-particle optics (6 atoms, 847 k-points, 61 empty bands, spin-polarised): 16 min on 4 vCPUs (AMD EPYC)."]}}